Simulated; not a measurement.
{"formula": "Ca2NF", "space_group": "Fd-3m", "property": "surface energy and band edges", "of": {"face": "(2 1 0)", "termination": "Ca, with Ca2N2F2 at 0.97 Å beneath it as cut"}, "method": {"name": "r²SCAN on a slab, with HSE06 for the band edges that are marked so", "program": "dft", "known_error": "In our tests on ten faces, ionisation energies were on average 0.4 eV off in HSE06 and 0.8 in r²SCAN, and up to 1.1 and 1.7 too low (MgO), and seven faces' affinities 0.3 and 0.4 eV off on average, and up to 0.9 and 1.2; the surface energy is untested."}, "notes": ["The band edges are the crystal's own, and leave out the face's states in the gap.", "The cut isn't flat, but goes round some atoms.", "The cut breaks 16.3 Ca–F (2.59 Å) and 9.1 Ca–N (2.38 Å) bonds per nm², for the two new faces together.", "The slab is bare and stoichiometric. A learned potential (PET-OMat) chose its cut and starting positions, from which r²SCAN relaxed it, with its middle held. A reconstruction may have been missed.", "The remaining notes are on the crystal's structure and ground state.", "The gap in r²SCAN is typically 20 to 30% too narrow, by our tests."], "values": {"surface_energy_J_per_m2": 1.22, "ionisation_energy_eV": 3.04, "electron_affinity_eV": 0.76, "ionisation_energy_hse06_eV": 3.37, "electron_affinity_hse06_eV": 0.38, "gap_at_face_eV": 0.25, "filled_surface_states_above_valence_top_eV": 0.57, "empty_surface_states_below_conduction_bottom_eV": 1.45, "tensile_surface_stress_averaged_over_directions_N_per_m": 0.3, "outer_atoms_move_out_from_slab_middle_A": {"Ca": -0.06}}, "structure": {"origin_choice": 2, "cell": {"a": 9.93}, "sites": [["Ca", "32e", 0.2396, 0.2396, 0.2396], ["N", "16c", 0, 0, 0], ["F", "16d", 0.5, 0.5, 0.5]], "relaxed_in": "r²SCAN", "starting_structure": "a calculated one from the Open Quantum Materials Database", "slab": {"atoms": 128, "thickness_A": 17.8, "surface_cell": {"a": 9.93, "b": 12.16, "gamma": 114.1}}}, "ground_state": {"method": "r²SCAN", "program": "dft", "energy_above_hull_meV_per_atom": 0, "magnetic_order": "none"}, "notes_on_the_results": {"notes": ["Another cut of this face gives 1.08 J/m²."]}, "run_times": {"this_property": ["The learned potential PET-OMat, first guess at the structure, which DFT may not use (16 atoms): 9 s on 4 vCPUs (AMD EPYC).", "The learned potential PET-OMat, screening and relaxations of candidate slabs, 3 runs (at most 128 atoms): from 56 s (1 face) to 3.9 min (7 faces) on 16 vCPUs, summing to 6.4 min.", "r²SCAN relaxation in a fixed cell, 9 runs (cell with vacuum): from 17 s (48 atoms, 9 k-points, 5 steps) to 5.7 min (96 atoms, 18 k-points, 6 steps) on 16 vCPUs (AMD EPYC), summing to 18 min.", "r²SCAN single point, 5 runs: from 10 s (16 atoms, 45 k-points) to 38 s (48 atoms, 9 k-points, cell with vacuum) on 4 vCPUs (AMD EPYC), summing to 1.7 min.", "r²SCAN single point, 22 runs: from 14 s (16 atoms, 99 k-points) to 21 min (192 atoms, 20 k-points, cell with vacuum) on 16 vCPUs (AMD EPYC), summing to 67 min.", "r²SCAN single point with band energies, 3 runs (9 k-points, bands at 10 k-points, cell with vacuum): from 48 s (80 atoms) to 4.7 min (128 atoms) on 16 vCPUs (AMD EPYC), summing to 9.9 min.", "r²SCAN single point with band energies, 2 runs (16 atoms, bands at 1 k-point): 6 s (3×3×3 k-mesh) and 7 s (4×4×4 k-mesh) on 4 vCPUs (AMD EPYC).", "HSE06 single point (16 atoms, 4×4×4 k-mesh): 16 s on 16 vCPUs (AMD EPYC).", "HSE06 single point, 2 runs (cell with vacuum): 8.1 min (48 atoms, 4 k-points) and 23 min (80 atoms, 2 k-points) on 16 vCPUs (AMD EPYC).", "HSE06 single point (80 atoms, 4 k-points, cell with vacuum): 69 min on 32 vCPUs (AMD EPYC).", "HSE06 single point, unfinished (64 atoms, 9 k-points, cell with vacuum): 5.0 h on 16 vCPUs (AMD EPYC).", "Together these used 152 vCPU-hours.", "These runs were for 6 cuts of its faces together."]}}